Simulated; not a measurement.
{"material": "Mg₂Cu on In₂AsP(001)", "family": "metallic compounds on III–V and II–VI semiconductors", "design": {"semiconductor": "In2AsP", "face": "(001)", "contact": "Mg2Cu"}, "name": "Mg₂Cu on In₂AsP(001)", "semiconductor": "In2AsP", "semiconductor_face": "(001)", "contact": "Mg2Cu", "contact_structure": "relaxed from COD 1525235", "contact_space_group": "Fddd", "spin": "none, so any magnetic order is left out", "terminating_element": null, "segregated_element": null, "method": "Periodic cells of alternating semiconductor and contact, each with two interfaces and its own orientation of the contact, which takes the strain. The learned potential PET-MAD chose each cell's endings and arrangement. Our DFT code then relaxed all but the semiconductor's middle in r²SCAN (with that build's own PAW datasets, at 480 eV). That build's own runs of the bulk crystals set its energies and levels against tables of the crystals' lattices, energies of formation and HSE06 band edges. Those tables and the comparison with measurements were made beforehand, with older builds of our DFT code. A barrier joins r²SCAN's Fermi level to the bulk's HSE06 band edges through the electrostatic potential in that middle, with spin–orbit coupling in the valence edge. It and the interface energy are means of the cell's two interfaces. The interface energy is against the bulk semiconductor and the strained contact, whose strain energy is the learned potential's, at the chemical potentials given, which are in the middle of any range that is left free, and against the pure element for any added atoms. That with no reservoir has each cell at the potentials that favour it least, of those that the two crystals allow with the difference between the two mixed elements held as given. A relaxation has settled once its forces are under 0.12 eV/Å and the next step promises under 0.03 eV, or once they are under 0.35 eV/Å and two steps have gained under 0.03 eV.", "check_against_measurements": {"summary": "This method failed its comparison with measurements on such contacts. Against 47 published barriers of cleanly laid contacts on III–V crystals, nearly all pure metals and two on an antimony-covered face, it was 0.30 eV off (root mean square), and 0.19 eV too low on average. The difference between two contacts on one crystal was 0.22 eV off, which is worse than the 0.17 eV of predicting none, though the difference between two semiconductors under one metal did beat that. These compounds, the ordered alloys and interface energies are unchecked. So these values are this method's, and aren't known to be a real contact's.", "properties": {}}, "notes": ["arsenic's chemical potential is against its layers as r²SCAN relaxed them, which lie much further apart than in grey arsenic", "every interface is clean and at 0 K; the search lets the outer 3 to 4 Å of each crystal mix, which for a reactive metal can take up most or all of the contact, as that may be only 11 Å thick", "the search is short and can miss the lowest arrangement, and the barriers have no image lowering or band bending", "the k-mesh is shifted to leave out the zone's centre, so states at a band's very edge aren't sampled; a negative barrier means that the Fermi level lies in the band, and its size is rough", "VASP supplied the band edges' small steps from the k-mesh to the true extrema, and the spin–orbit shift", "the two mixed elements' chemical potentials differ as the energies of formation of InAs and InP do, or as nearly as the contact allows", "In₂AsP is an ordered crystal, which stands for the alloy with equal parts"], "caution": "Some of these results are doubtful; see the notes after them.", "electron_barrier_eV": -0.3, "hole_barrier_eV": 1.05, "hse06_band_gap_eV": 0.75, "interface_energy_J_per_m2": -0.04, "interface_energy_with_no_reservoir_J_per_m2": 0.23, "values_are": "means over the cells", "cells_without_a_result": 0, "barrier_standard_error_eV": 0.16, "barrier_standard_error_is": "from these cells' scatter", "chemical_potentials_against_the_elements_eV": {"In": -0.37, "As": -0.39, "P": -0.37, "Mg": -0.07, "Cu": -0.15}, "cells": [{"contact_face": "(001)", "contact_strains_percent": [-1.6, -5.9], "area_angstrom2": 108.3, "formula": "As31Cu30In54Mg68P32", "electron_barrier_eV": -0.14, "hole_barrier_eV": 0.89, "interface_energy_J_per_m2": -0.09, "rough_electron_barriers_at_the_semiconductors_upper_and_lower_faces_from_the_field_in_its_middle_eV": [-0.04, -0.23], "k_mesh": [4, 2, 1], "largest_force_eV_per_angstrom": 0.07, "relaxation_settled": true, "thickest_mixed_layer_angstrom": 3.6, "contact_atoms": 98, "contact_atoms_over_3.6_angstrom_from_the_semiconductors": 58, "structure_from_the_learned_potential": {"lattice_angstrom": [[-0.0, 8.496, 0.0], [-12.742, -4.248, 0.0], [1.128, -0.489, 44.237]], "species": ["Mg", "Mg", "Mg", "Mg", "Mg", "Cu", "Cu", "Cu", "Cu", "Cu", "Cu", "Cu", "Cu", "Cu", "Mg", "Mg", "Mg", "Mg", "Mg", "P", "P", "Cu", "Mg", "Mg", "Mg", "Mg", "Mg", "Mg", "Mg", "P", "P", "P", "P", "P", "Mg", "Mg", "Mg", "In", "In", "In", "In", "In", "In", "As", "As", "As", "As", "As", "As", "In", "In", "In", "In", "In", "In", "P", "P", "P", "P", "P", "P", "In", "In", "In", "In", "In", "In", "As", "As", "As", "As", "As", "As", "In", "In", "In", "In", "In", "In", "P", "P", "P", "P", "P", "P", "In", "In", "In", "In", "In", "In", "As", "As", "As", "As", "As", "As", "In", "In", "In", "In", "In", "In", "P", "P", "P", "P", "P", "P", "In", "In", "In", "In", "In", "In", "As", "As", "As", "As", "As", "As", "In", "In", "In", "In", "In", "In", "P", "P", "P", "P", "P", "P", "In", "In", "In", "In", "In", "In", "As", "As", "As", "As", "As", "As", "Mg", "Mg", "Mg", "Mg", "Mg", "Mg", "Mg", "Mg", "As", "P", "Mg", "Mg", "Mg", "Mg", "Mg", "Cu", "Cu", "Cu", "Cu", "Cu", "Cu", "Cu", "Cu", "Cu", "Cu", "Mg", "Mg", "Mg", "Mg", "Mg", "Mg", "Mg", "Mg", "Mg", "Mg", "Mg", "Mg", "Mg", "Mg", "Mg", "Mg", "Mg", "Mg", "Mg", "Mg", "Cu", "Cu", "Cu", "Cu", "Cu", "Cu", "Cu", "Cu", "Cu", "Cu", "Mg", "Mg", "Mg", "Mg", "Mg", "Mg", "Mg", "Mg", "Mg", "Mg", "Mg", "Mg", "Mg", "Mg", "Mg"], "cartesian_positions_angstrom": [[-8.717, -1.667, -18.341], [-1.276, 2.693, -18.224], [-6.186, 2.574, -18.208], [-11.397, 2.623, -18.239], [-3.507, 6.745, -18.109], [-10.019, 4.656, -17.539], [-7.601, 0.456, -17.529], [-12.664, 0.534, -17.506], [-4.812, 0.478, -17.457], [-12.647, -3.762, -17.449], [-5.038, 4.716, -17.411], [-7.48, 4.744, -17.437], [-10.097, 0.556, -17.453], [-2.332, 0.514, -17.197], [-11.252, -1.676, -16.941], [-8.75, 2.619, -16.482], [-6.151, -1.672, -16.409], [-3.656, 2.722, -16.271], [-1.083, 6.964, -16.128], [-1.547, 4.327, -15.912], [-6.292, 0.926, -15.775], [-3.592, 5.582, -15.639], [-8.707, 5.509, -15.258], [-11.218, 4.108, -15.188], [-8.774, -0.086, -15.175], [-0.878, 1.878, -15.117], [-3.787, -0.103, -15.065], [-11.748, 0.605, -15.075], [-6.053, 3.9, -15.021], [-10.915, -1.796, -14.419], [-8.509, 3.31, -13.902], [-12.557, 2.597, -13.642], [-4.302, 6.262, -13.519], [-4.294, 2.246, -13.53], [-1.855, 5.326, -13.406], [-6.793, 1.484, -13.238], [-10.298, 2.101, -12.404], [-8.544, -0.709, -12.322], [-12.639, -1.039, -12.283], [-0.074, 0.364, -11.98], [-4.218, -0.06, -11.962], [-8.461, 5.01, -11.911], [-4.281, 4.171, -11.808], [-10.643, -0.073, -10.688], [-6.472, 0.039, -10.611], [-1.956, 4.309, -10.62], [-10.612, 4.189, -10.518], [-2.135, -0.016, -10.424], [-6.436, 4.25, -10.4], [-10.616, -2.135, -8.931], [-10.626, 2.039, -8.935], [-6.356, -2.064, -8.941], [-6.377, 2.082, -8.925], [-2.123, 6.327, -8.927], [-2.13, 2.185, -8.967], [-8.495, -2.124, -7.501], [-8.495, 2.124, -7.501], [-4.247, 6.372, -7.501], [-4.247, 2.124, -7.501], [-0.0, 6.372, -7.501], [-0.0, 2.124, -7.501], [-8.495, -0.0, -6.048], [-8.495, 4.248, -6.048], [-4.247, -0.0, -6.048], [-4.247, 4.248, -6.048], [0.0, 0.0, -6.048], [-0.0, 4.248, -6.048], [-10.618, 0.0, -4.501], [-10.618, 4.248, -4.501], [-6.371, 0.0, -4.501], [-6.371, 4.248, -4.501], [-2.124, -0.0, -4.501], [-2.124, 4.248, -4.501], [-10.618, -2.124, -2.952], [-10.618, 2.124, -2.952], [-6.371, -2.124, -2.952], [-6.371, 2.124, -2.952], [-2.124, 6.372, -2.952], [-2.124, 2.124, -2.952], [-8.495, -2.124, -1.5], [-8.495, 2.124, -1.5], [-4.247, 6.372, -1.5], [-4.247, 2.124, -1.5], [-0.0, 6.372, -1.5], [-0.0, 2.124, -1.5], [-8.495, -0.0, -0.047], [-8.495, 4.248, -0.047], [-4.247, -0.0, -0.047], [-4.247, 4.248, -0.047], [0.0, 0.0, -0.047], [-0.0, 4.248, -0.047], [-10.618, 0.0, 1.5], [-10.618, 4.248, 1.5], [-6.371, 0.0, 1.5], [-6.371, 4.248, 1.5], [-2.124, -0.0, 1.5], [-2.124, 4.248, 1.5], [-10.618, -2.124, 3.048], [-10.618, 2.124, 3.048], [-6.371, -2.124, 3.048], [-6.371, 2.124, 3.048], [-2.124, 6.372, 3.048], [-2.124, 2.124, 3.048], [-8.495, -2.124, 4.501], [-8.495, 2.124, 4.501], [-4.247, 6.372, 4.501], [-4.247, 2.124, 4.501], [-0.0, 6.372, 4.501], [-0.0, 2.124, 4.501], [-8.495, -0.0, 5.954], [-8.495, 4.248, 5.954], [-4.247, -0.0, 5.954], [-4.247, 4.248, 5.954], [0.0, 0.0, 5.954], [-0.0, 4.248, 5.954], [-10.618, 0.0, 7.501], [-10.618, 4.248, 7.501], [-6.371, 0.0, 7.501], [-6.371, 4.248, 7.501], [-2.124, -0.0, 7.501], [-2.124, 4.248, 7.501], [-10.584, -2.112, 9.025], [-10.635, 2.118, 9.049], [-6.372, -2.1, 9.06], [-6.378, 2.101, 9.058], [-2.114, 6.377, 9.045], [-2.169, 2.115, 9.022], [-0.008, 2.124, 10.396], [-4.23, 6.387, 10.512], [-0.006, 6.361, 10.518], [-4.251, 2.028, 10.528], [-8.514, 2.097, 10.518], [-8.498, -2.04, 10.534], [-4.296, 4.208, 11.85], [-8.462, 4.276, 11.859], [-12.663, -4.19, 11.872], [-0.094, 4.177, 11.897], [-4.169, -0.064, 12.092], [-8.569, 0.052, 12.101], [-6.377, 4.258, 13.408], [-10.543, 4.152, 13.422], [-2.233, 4.302, 13.442], [-1.86, 0.2, 13.701], [-10.886, -0.221, 13.712], [-6.348, 0.009, 13.772], [-1.654, 6.274, 14.861], [-11.217, 2.229, 14.872], [-6.121, 6.134, 15.017], [-6.483, 2.397, 15.051], [-11.355, -2.65, 15.072], [-1.394, 2.607, 15.076], [-8.805, -1.092, 15.226], [-3.902, 0.952, 15.265], [-8.834, 1.474, 15.846], [-3.888, 6.981, 15.986], [-8.917, 4.215, 16.321], [-3.789, 4.256, 16.339], [-1.252, 0.008, 16.572], [-11.462, -0.051, 16.563], [-6.359, -0.015, 16.77], [-12.741, 2.102, 17.26], [-12.737, -2.142, 17.332], [-7.673, -2.209, 17.397], [-5.027, 2.171, 17.402], [-10.14, -2.188, 17.396], [-2.572, 2.146, 17.416], [-2.466, 6.335, 17.598], [-10.267, 2.128, 17.587], [-5.182, 6.301, 17.647], [-7.535, 2.163, 17.646], [-11.485, 4.245, 18.248], [-1.242, 4.216, 18.258], [-6.353, 4.228, 18.349], [-8.917, -0.036, 18.334], [-3.802, -0.002, 18.364], [-1.268, 1.425, 19.761], [-11.486, 1.43, 19.778], [-6.318, 1.427, 19.844], [-3.822, 5.694, 19.894], [-8.947, -2.867, 19.774], [-3.776, 2.823, 19.799], [-1.25, 7.04, 19.801], [-8.902, 2.756, 19.87], [-6.399, -1.477, 19.854], [-11.451, -1.458, 19.718], [-3.8, -0.028, 21.354], [-1.269, 4.227, 21.298], [-8.91, -0.018, 21.313], [-6.349, 4.219, 21.359], [-11.474, 4.245, 21.295], [-1.267, -0.017, 22.127], [-11.464, -0.03, 22.042], [-6.356, -0.019, 22.112], [-3.808, 4.226, 22.127], [-8.919, 4.225, 22.086], [-2.534, 2.103, 22.178], [-12.734, 2.116, 22.128], [-7.63, 2.099, 22.195], [-5.08, 6.356, 22.227], [-10.209, -2.141, 22.15], [-5.078, 2.096, 22.996], [-2.523, 6.344, 23.05], [-10.194, 2.102, 22.959], [-7.654, -2.146, 22.918], [-12.744, -2.142, 23.0], [-2.496, 0.673, 24.543], [-12.755, 0.646, 24.343], [-7.651, 0.648, 24.443], [-5.066, 4.932, 24.491], [-10.193, 4.896, 24.425], [-12.759, 3.509, 24.517], [-10.241, -0.693, 24.458], [-5.075, -0.682, 24.48], [-2.582, 3.545, 24.492], [-7.621, 3.534, 24.447]]}, "structure_relaxed_in_r2scan": {"lattice_angstrom": [[0.0, 8.496, 0.0], [-12.742, -4.248, 0.0], [1.121, -0.5, 44.247]], "species": ["Mg", "Mg", "Mg", "Mg", "Mg", "Cu", "Cu", "Cu", "Cu", "Cu", "Cu", "Cu", "Cu", "Cu", "Mg", "Mg", "Mg", "Mg", "Mg", "P", "P", "Cu", "Mg", "Mg", "Mg", "Mg", "Mg", "Mg", "Mg", "P", "P", "P", "P", "P", "Mg", "Mg", "Mg", "In", "In", "In", "In", "In", "In", "As", "As", "As", "As", "As", "As", "In", "In", "In", "In", "In", "In", "P", "P", "P", "P", "P", "P", "In", "In", "In", "In", "In", "In", "As", "As", "As", "As", "As", "As", "In", "In", "In", "In", "In", "In", "P", "P", "P", "P", "P", "P", "In", "In", "In", "In", "In", "In", "As", "As", "As", "As", "As", "As", "In", "In", "In", "In", "In", "In", "P", "P", "P", "P", "P", "P", "In", "In", "In", "In", "In", "In", "As", "As", "As", "As", "As", "As", "In", "In", "In", "In", "In", "In", "P", "P", "P", "P", "P", "P", "In", "In", "In", "In", "In", "In", "As", "As", "As", "As", "As", "As", "Mg", "Mg", "Mg", "Mg", "Mg", "Mg", "Mg", "Mg", "As", "P", "Mg", "Mg", "Mg", "Mg", "Mg", "Cu", "Cu", "Cu", "Cu", "Cu", "Cu", "Cu", "Cu", "Cu", "Cu", "Mg", "Mg", "Mg", "Mg", "Mg", "Mg", "Mg", "Mg", "Mg", "Mg", "Mg", "Mg", "Mg", "Mg", "Mg", "Mg", "Mg", "Mg", "Mg", "Mg", "Cu", "Cu", "Cu", "Cu", "Cu", "Cu", "Cu", "Cu", "Cu", "Cu", "Mg", "Mg", "Mg", "Mg", "Mg", "Mg", "Mg", "Mg", "Mg", "Mg", "Mg", "Mg", "Mg", "Mg", "Mg"], "cartesian_positions_angstrom": [[-8.72, -1.672, -18.382], [-1.269, 2.709, -18.221], [-6.187, 2.575, -18.212], [-11.396, 2.621, -18.281], [-3.499, 6.745, -18.118], [-10.014, 4.648, -17.567], [-7.61, 0.446, -17.534], [-12.637, 0.525, -17.525], [-4.807, 0.482, -17.473], [-12.644, -3.755, -17.498], [-5.048, 4.707, -17.405], [-7.492, 4.734, -17.468], [-10.088, 0.558, -17.48], [-2.316, 0.525, -17.206], [-11.239, -1.681, -16.955], [-8.747, 2.618, -16.504], [-6.141, -1.688, -16.422], [-3.642, 2.737, -16.281], [-1.05, 6.971, -16.161], [-1.558, 4.367, -16.003], [-6.284, 0.9, -15.783], [-3.584, 5.591, -15.665], [-8.686, 5.452, -15.294], [-11.211, 4.13, -15.23], [-8.786, -0.133, -15.205], [-0.879, 1.904, -15.108], [-3.773, -0.086, -15.073], [-11.797, 0.53, -15.044], [-6.059, 3.842, -15.059], [-10.839, -1.842, -14.449], [-8.482, 3.282, -13.899], [-12.513, 2.624, -13.693], [-4.258, 6.266, -13.528], [-4.302, 2.226, -13.519], [-1.798, 5.334, -13.453], [-6.779, 1.451, -13.25], [-10.316, 2.14, -12.426], [-8.592, -0.712, -12.345], [-12.665, -0.92, -12.411], [-0.09, 0.459, -12.069], [-4.2, -0.068, -11.934], [-8.476, 5.006, -11.919], [-4.248, 4.182, -11.818], [-10.671, -0.056, -10.677], [-6.483, 0.037, -10.602], [-1.958, 4.283, -10.554], [-10.647, 4.204, -10.522], [-2.105, -0.027, -10.412], [-6.427, 4.256, -10.416], [-10.618, -2.119, -8.956], [-10.627, 2.05, -8.956], [-6.349, -2.07, -8.953], [-6.375, 2.088, -8.94], [-2.127, 6.318, -8.933], [-2.14, 2.173, -8.972], [-8.495, -2.124, -7.501], [-8.495, 2.124, -7.501], [-4.247, 6.372, -7.501], [-4.247, 2.124, -7.501], [0.0, 6.372, -7.501], [0.0, 2.124, -7.501], [-8.495, 0.0, -6.048], [-8.495, 4.248, -6.048], [-4.247, 0.0, -6.048], [-4.247, 4.248, -6.048], [0.0, 0.0, -6.048], [0.0, 4.248, -6.048], [-10.618, 0.0, -4.501], [-10.618, 4.248, -4.501], [-6.371, 0.0, -4.501], [-6.371, 4.248, -4.501], [-2.124, 0.0, -4.501], [-2.124, 4.248, -4.501], [-10.618, -2.124, -2.952], [-10.618, 2.124, -2.952], [-6.371, -2.124, -2.952], [-6.371, 2.124, -2.952], [-2.124, 6.372, -2.952], [-2.124, 2.124, -2.952], [-8.495, -2.124, -1.5], [-8.495, 2.124, -1.5], [-4.247, 6.372, -1.5], [-4.247, 2.124, -1.5], [0.0, 6.372, -1.5], [0.0, 2.124, -1.5], [-8.495, 0.0, -0.047], [-8.495, 4.248, -0.047], [-4.247, 0.0, -0.047], [-4.247, 4.248, -0.047], [0.0, 0.0, -0.047], [0.0, 4.248, -0.047], [-10.618, 0.0, 1.5], [-10.618, 4.248, 1.5], [-6.371, 0.0, 1.5], [-6.371, 4.248, 1.5], [-2.124, 0.0, 1.5], [-2.124, 4.248, 1.5], [-10.618, -2.124, 3.048], [-10.618, 2.124, 3.048], [-6.371, -2.124, 3.048], [-6.371, 2.124, 3.048], [-2.124, 6.372, 3.048], [-2.124, 2.124, 3.048], [-8.495, -2.124, 4.501], [-8.495, 2.124, 4.501], [-4.247, 6.372, 4.501], [-4.247, 2.124, 4.501], [0.0, 6.372, 4.501], [0.0, 2.124, 4.501], [-8.495, 0.0, 5.954], [-8.495, 4.248, 5.954], [-4.247, 0.0, 5.954], [-4.247, 4.248, 5.954], [0.0, 0.0, 5.954], [0.0, 4.248, 5.954], [-10.618, 0.0, 7.501], [-10.618, 4.248, 7.501], [-6.371, 0.0, 7.501], [-6.371, 4.248, 7.501], [-2.124, 0.0, 7.501], [-2.124, 4.248, 7.501], [-10.583, -2.113, 9.038], [-10.632, 2.118, 9.06], [-6.372, -2.104, 9.069], [-6.375, 2.102, 9.068], [-2.114, 6.375, 9.054], [-2.167, 2.114, 9.034], [-0.007, 2.126, 10.398], [-4.232, 6.386, 10.509], [-0.006, 6.363, 10.518], [-4.252, 2.031, 10.529], [-8.509, 2.097, 10.518], [-8.494, -2.039, 10.533], [-4.282, 4.212, 11.873], [-8.478, 4.273, 11.876], [-12.675, -4.185, 11.889], [-0.08, 4.177, 11.912], [-4.167, -0.069, 12.098], [-8.573, 0.056, 12.112], [-6.379, 4.269, 13.396], [-10.561, 4.161, 13.417], [-2.211, 4.298, 13.438], [-1.898, 0.196, 13.678], [-10.849, -0.214, 13.687], [-6.349, 0.014, 13.755], [-1.658, 6.285, 14.862], [-11.211, 2.218, 14.87], [-6.082, 6.134, 15.026], [-6.493, 2.413, 15.059], [-11.337, -2.63, 15.084], [-1.408, 2.589, 15.09], [-8.796, -1.099, 15.25], [-3.914, 0.95, 15.279], [-8.826, 1.479, 15.837], [-3.874, 6.993, 16.002], [-8.917, 4.216, 16.388], [-3.781, 4.266, 16.414], [-1.276, 0.007, 16.603], [-11.447, -0.055, 16.578], [-6.357, -0.012, 16.767], [-12.737, 2.097, 17.243], [-12.735, -2.144, 17.35], [-7.66, -2.202, 17.413], [-5.03, 2.163, 17.416], [-10.128, -2.188, 17.406], [-2.585, 2.143, 17.433], [-2.455, 6.339, 17.627], [-10.269, 2.126, 17.594], [-5.184, 6.307, 17.659], [-7.524, 2.161, 17.651], [-11.481, 4.245, 18.264], [-1.242, 4.211, 18.276], [-6.35, 4.228, 18.381], [-8.915, -0.031, 18.336], [-3.802, -0.007, 18.374], [-1.265, 1.432, 19.773], [-11.492, 1.424, 19.782], [-6.319, 1.427, 19.862], [-3.822, 5.702, 19.908], [-8.947, -2.879, 19.771], [-3.777, 2.837, 19.816], [-1.244, 7.056, 19.827], [-8.899, 2.746, 19.861], [-6.399, -1.476, 19.878], [-11.444, -1.454, 19.71], [-3.808, -0.027, 21.365], [-1.28, 4.227, 21.307], [-8.914, -0.011, 21.316], [-6.342, 4.224, 21.372], [-11.482, 4.24, 21.306], [-1.273, -0.002, 22.128], [-11.471, -0.038, 22.025], [-6.364, -0.017, 22.112], [-3.817, 4.241, 22.143], [-8.92, 4.208, 22.058], [-2.542, 2.107, 22.198], [-12.731, 2.107, 22.129], [-7.628, 2.109, 22.2], [-5.079, 6.364, 22.254], [-10.209, -2.148, 22.146], [-5.085, 2.101, 22.997], [-2.517, 6.35, 23.049], [-10.198, 2.094, 22.954], [-7.663, -2.146, 22.904], [-12.744, -2.133, 23.007], [-2.494, 0.683, 24.54], [-12.75, 0.641, 24.35], [-7.658, 0.661, 24.44], [-5.064, 4.949, 24.509], [-10.178, 4.892, 24.405], [-12.761, 3.5, 24.496], [-10.242, -0.709, 24.446], [-5.075, -0.664, 24.47], [-2.59, 3.553, 24.49], [-7.618, 3.543, 24.428]]}}, {"contact_face": "(001)", "contact_strains_percent": [-2.5, -5.1], "area_angstrom2": 108.3, "formula": "As31Cu30In54Mg69P30", "electron_barrier_eV": -0.46, "hole_barrier_eV": 1.21, "interface_energy_J_per_m2": 0.01, "rough_electron_barriers_at_the_semiconductors_upper_and_lower_faces_from_the_field_in_its_middle_eV": [-0.41, -0.51], "k_mesh": [4, 2, 1], "largest_force_eV_per_angstrom": 0.046, "relaxation_settled": true, "thickest_mixed_layer_angstrom": 3.6, "contact_atoms": 99, "contact_atoms_over_3.6_angstrom_from_the_semiconductors": 62, "structure_from_the_learned_potential": {"lattice_angstrom": [[-0.0, 8.496, 0.0], [-12.742, -4.248, 0.0], [0.725, -2.39, 44.475]], "species": ["Mg", "Mg", "Mg", "Mg", "Mg", "Cu", "Cu", "Cu", "Cu", "Cu", "Cu", "Cu", "Cu", "Cu", "Cu", "Mg", "Mg", "Mg", "Mg", "Mg", "P", "Mg", "Mg", "Mg", "Mg", "Mg", "Mg", "Mg", "Mg", "P", "P", "P", "P", "P", "Mg", "In", "Mg", "In", "In", "In", "In", "In", "As", "As", "As", "As", "As", "As", "In", "In", "In", "In", "In", "In", "P", "P", "P", "P", "P", "P", "In", "In", "In", "In", "In", "In", "As", "As", "As", "As", "As", "As", "In", "In", "In", "In", "In", "In", "P", "P", "P", "P", "P", "P", "In", "In", "In", "In", "In", "In", "As", "As", "As", "As", "As", "As", "In", "In", "In", "In", "In", "In", "P", "P", "P", "P", "P", "P", "In", "In", "In", "In", "In", "In", "As", "As", "As", "As", "As", "As", "In", "In", "In", "In", "In", "In", "P", "P", "P", "P", "P", "P", "In", "In", "In", "In", "In", "In", "Mg", "Mg", "As", "As", "As", "As", "As", "Mg", "Mg", "Mg", "Mg", "Mg", "Mg", "Mg", "As", "As", "Mg", "Mg", "Mg", "Mg", "Mg", "Cu", "Cu", "Cu", "Cu", "Cu", "Cu", "Cu", "Cu", "Cu", "Cu", "Mg", "Mg", "Mg", "Mg", "Mg", "Mg", "Mg", "Mg", "Mg", "Mg", "Mg", "Mg", "Mg", "Mg", "Mg", "Mg", "Mg", "Mg", "Mg", "Mg", "Cu", "Cu", "Cu", "Cu", "Cu", "Cu", "Cu", "Cu", "Cu", "Cu", "Mg", "Mg", "Mg", "Mg", "Mg", "Mg", "Mg", "Mg", "Mg", "Mg", "Mg", "Mg", "Mg", "Mg", "Mg"], "cartesian_positions_angstrom": [[-8.068, -2.148, -18.5], [-0.409, 2.188, -18.476], [-2.974, 6.347, -18.471], [-5.471, 2.202, -18.447], [-10.601, 2.163, -18.43], [-5.54, 6.336, -17.731], [-4.224, 0.022, -17.669], [-9.347, -0.032, -17.672], [-0.427, 6.429, -17.637], [-10.608, -2.093, -17.632], [-8.056, 2.111, -17.619], [-2.954, 2.137, -17.599], [-11.834, 4.333, -17.575], [-1.678, 4.283, -17.54], [-6.804, 4.258, -17.54], [-6.751, 0.031, -16.974], [-1.668, 0.045, -16.89], [-11.89, 0.068, -16.787], [-9.282, 4.256, -16.714], [-4.23, 4.261, -16.589], [-4.26, 6.94, -15.919], [-11.808, 2.974, -15.436], [-1.616, 2.74, -15.429], [-6.677, 2.748, -15.388], [-9.252, 0.996, -15.369], [-6.69, 5.897, -15.346], [-1.925, 5.883, -15.325], [-4.114, 0.931, -15.115], [-10.782, -2.195, -14.967], [-4.232, 3.395, -14.072], [-8.543, -2.087, -13.689], [-0.264, 6.338, -13.467], [-0.141, 2.111, -13.453], [-8.224, 2.159, -13.39], [-2.542, 2.119, -12.423], [-4.188, -0.495, -12.409], [-5.863, 2.122, -12.391], [-8.56, 4.39, -12.09], [-4.241, 5.174, -12.078], [-12.662, 0.03, -12.032], [-8.442, -0.095, -12.039], [-0.048, 8.402, -11.996], [-6.344, 4.25, -10.59], [-2.163, 4.219, -10.575], [-6.251, -0.004, -10.566], [-2.223, 0.026, -10.515], [-10.636, 4.251, -10.512], [-10.565, 0.0, -10.497], [-10.625, -2.126, -8.948], [-10.611, 2.13, -8.951], [-6.37, -2.127, -8.94], [-6.37, 2.12, -8.932], [-2.121, 6.365, -8.94], [-2.133, 2.132, -8.906], [-8.495, -2.124, -7.501], [-8.495, 2.124, -7.501], [-4.247, 6.372, -7.501], [-4.247, 2.124, -7.501], [-0.0, 6.372, -7.501], [-0.0, 2.124, -7.501], [-8.495, -0.0, -6.048], [-8.495, 4.248, -6.048], [-4.247, -0.0, -6.048], [-4.247, 4.248, -6.048], [0.0, 0.0, -6.048], [-0.0, 4.248, -6.048], [-10.618, 0.0, -4.501], [-10.618, 4.248, -4.501], [-6.371, 0.0, -4.501], [-6.371, 4.248, -4.501], [-2.124, -0.0, -4.501], [-2.124, 4.248, -4.501], [-10.618, -2.124, -2.952], [-10.618, 2.124, -2.952], [-6.371, -2.124, -2.952], [-6.371, 2.124, -2.952], [-2.124, 6.372, -2.952], [-2.124, 2.124, -2.952], [-8.495, -2.124, -1.5], [-8.495, 2.124, -1.5], [-4.247, 6.372, -1.5], [-4.247, 2.124, -1.5], [-0.0, 6.372, -1.5], [-0.0, 2.124, -1.5], [-8.495, -0.0, -0.047], [-8.495, 4.248, -0.047], [-4.247, -0.0, -0.047], [-4.247, 4.248, -0.047], [0.0, 0.0, -0.047], [-0.0, 4.248, -0.047], [-10.618, 0.0, 1.5], [-10.618, 4.248, 1.5], [-6.371, 0.0, 1.5], [-6.371, 4.248, 1.5], [-2.124, -0.0, 1.5], [-2.124, 4.248, 1.5], [-10.618, -2.124, 3.048], [-10.618, 2.124, 3.048], [-6.371, -2.124, 3.048], [-6.371, 2.124, 3.048], [-2.124, 6.372, 3.048], [-2.124, 2.124, 3.048], [-8.495, -2.124, 4.501], [-8.495, 2.124, 4.501], [-4.247, 6.372, 4.501], [-4.247, 2.124, 4.501], [-0.0, 6.372, 4.501], [-0.0, 2.124, 4.501], [-8.495, -0.0, 5.954], [-8.495, 4.248, 5.954], [-4.247, -0.0, 5.954], [-4.247, 4.248, 5.954], [0.0, 0.0, 5.954], [-0.0, 4.248, 5.954], [-10.618, 0.0, 7.501], [-10.618, 4.248, 7.501], [-6.371, 0.0, 7.501], [-6.371, 4.248, 7.501], [-2.124, -0.0, 7.501], [-2.124, 4.248, 7.501], [-10.622, -2.113, 9.028], [-10.67, 2.112, 9.067], [-6.39, -2.123, 9.011], [-6.425, 2.13, 9.073], [-2.114, 6.387, 9.012], [-2.15, 2.108, 8.998], [-0.028, 2.234, 10.426], [-4.243, 2.12, 10.505], [-0.062, 6.433, 10.556], [-8.519, 2.045, 10.62], [-4.246, 6.383, 10.59], [-8.467, -2.308, 10.658], [-0.686, 4.289, 11.83], [-12.482, -4.091, 11.869], [-3.499, 4.181, 11.889], [-9.637, 4.116, 11.981], [-3.888, 0.08, 12.045], [-9.119, -0.201, 12.135], [-6.339, 5.996, 12.185], [-7.114, 2.246, 12.854], [-6.211, -0.191, 13.543], [-1.706, 0.403, 13.757], [-5.382, 4.035, 13.818], [-12.396, -0.172, 14.217], [-9.108, 2.977, 14.396], [-9.955, 0.563, 14.805], [-12.031, -2.803, 15.013], [-0.14, 6.68, 15.017], [-2.081, 2.954, 15.044], [-4.896, 6.667, 15.208], [-4.95, 1.392, 15.262], [-7.455, 4.819, 15.336], [-9.454, -1.92, 15.751], [-2.585, 5.59, 15.818], [-2.289, -0.186, 16.387], [-7.333, -0.309, 16.469], [-9.947, 3.927, 16.656], [-4.787, 4.021, 16.66], [-12.46, -0.193, 16.852], [-12.452, 4.015, 17.331], [-3.523, 1.868, 17.397], [-4.846, -0.246, 17.441], [-9.852, -0.209, 17.513], [-8.569, 1.861, 17.537], [-11.157, -2.385, 17.543], [-6.103, 6.091, 17.559], [-1.007, 6.227, 17.579], [-2.277, 3.987, 17.616], [-7.289, 3.948, 17.764], [-0.994, 1.819, 18.302], [-6.04, 1.82, 18.337], [-11.175, 1.912, 18.38], [-3.557, 6.184, 18.393], [-8.615, -2.39, 18.406], [-6.074, -0.948, 19.854], [-8.639, 3.297, 19.903], [-11.163, -0.935, 19.852], [-0.962, 7.568, 19.876], [-3.531, 3.289, 19.842], [-6.063, 4.71, 19.937], [-8.622, 0.449, 19.858], [-11.183, 4.711, 19.847], [-0.992, 4.719, 19.881], [-3.526, 0.448, 19.821], [-6.069, 1.875, 21.341], [-8.625, -2.359, 21.381], [-11.168, 1.886, 21.375], [-0.973, 1.885, 21.343], [-3.516, 6.131, 21.373], [-7.343, -0.24, 22.18], [-9.901, 4.01, 22.187], [-12.443, -0.239, 22.18], [-2.25, -0.235, 22.181], [-4.791, 3.996, 22.174], [-6.066, 6.135, 22.208], [-8.62, 1.874, 22.2], [-11.172, -2.359, 22.196], [-0.972, 6.136, 22.219], [-3.518, 1.878, 22.178], [-4.795, -0.236, 23.014], [-7.345, 3.998, 22.994], [-9.895, -0.24, 23.03], [-12.446, 4.018, 23.01], [-2.246, 4.002, 23.016], [-7.347, -1.68, 24.502], [-9.884, 2.584, 24.513], [-12.436, -1.655, 24.527], [-2.25, 6.831, 24.518], [-4.815, 2.562, 24.483], [-7.345, 1.165, 24.531], [-9.894, -3.063, 24.5], [-12.427, 1.204, 24.533], [-2.235, 1.192, 24.536], [-4.79, 5.425, 24.49]]}, "structure_relaxed_in_r2scan": {"lattice_angstrom": [[0.0, 8.496, 0.0], [-12.742, -4.248, 0.0], [0.702, -2.375, 44.46]], "species": ["Mg", "Mg", "Mg", "Mg", "Mg", "Cu", "Cu", "Cu", "Cu", "Cu", "Cu", "Cu", "Cu", "Cu", "Cu", "Mg", "Mg", "Mg", "Mg", "Mg", "P", "Mg", "Mg", "Mg", "Mg", "Mg", "Mg", "Mg", "Mg", "P", "P", "P", "P", "P", "Mg", "In", "Mg", "In", "In", "In", "In", "In", "As", "As", "As", "As", "As", "As", "In", "In", "In", "In", "In", "In", "P", "P", "P", "P", "P", "P", "In", "In", "In", "In", "In", "In", "As", "As", "As", "As", "As", "As", "In", "In", "In", "In", "In", "In", "P", "P", "P", "P", "P", "P", "In", "In", "In", "In", "In", "In", "As", "As", "As", "As", "As", "As", "In", "In", "In", "In", "In", "In", "P", "P", "P", "P", "P", "P", "In", "In", "In", "In", "In", "In", "As", "As", "As", "As", "As", "As", "In", "In", "In", "In", "In", "In", "P", "P", "P", "P", "P", "P", "In", "In", "In", "In", "In", "In", "Mg", "Mg", "As", "As", "As", "As", "As", "Mg", "Mg", "Mg", "Mg", "Mg", "Mg", "Mg", "As", "As", "Mg", "Mg", "Mg", "Mg", "Mg", "Cu", "Cu", "Cu", "Cu", "Cu", "Cu", "Cu", "Cu", "Cu", "Cu", "Mg", "Mg", "Mg", "Mg", "Mg", "Mg", "Mg", "Mg", "Mg", "Mg", "Mg", "Mg", "Mg", "Mg", "Mg", "Mg", "Mg", "Mg", "Mg", "Mg", "Cu", "Cu", "Cu", "Cu", "Cu", "Cu", "Cu", "Cu", "Cu", "Cu", "Mg", "Mg", "Mg", "Mg", "Mg", "Mg", "Mg", "Mg", "Mg", "Mg", "Mg", "Mg", "Mg", "Mg", "Mg"], "cartesian_positions_angstrom": [[-8.06, -2.145, -18.49], [-0.397, 2.182, -18.492], [-2.97, 6.344, -18.468], [-5.463, 2.188, -18.443], [-10.596, 2.162, -18.432], [-5.539, 6.33, -17.731], [-4.218, 0.006, -17.726], [-9.315, -0.038, -17.687], [-0.419, 6.436, -17.639], [-10.602, -2.092, -17.637], [-8.057, 2.102, -17.622], [-2.954, 2.138, -17.601], [-11.839, 4.349, -17.601], [-1.683, 4.278, -17.564], [-6.792, 4.248, -17.554], [-6.722, 0.022, -16.932], [-1.676, 0.039, -16.891], [-11.888, 0.051, -16.838], [-9.275, 4.248, -16.75], [-4.22, 4.265, -16.587], [-4.253, 6.935, -15.922], [-11.795, 2.931, -15.484], [-1.613, 2.725, -15.455], [-6.674, 2.724, -15.392], [-9.261, 1.056, -15.412], [-6.698, 5.88, -15.364], [-1.891, 5.909, -15.393], [-4.116, 0.94, -15.191], [-10.773, -2.179, -14.99], [-4.272, 3.352, -14.053], [-8.537, -2.108, -13.675], [-0.271, 6.362, -13.474], [-0.14, 2.136, -13.444], [-8.24, 2.144, -13.371], [-2.539, 2.13, -12.486], [-4.192, -0.512, -12.467], [-5.884, 2.111, -12.42], [-8.582, 4.37, -12.102], [-4.259, 5.153, -12.11], [-12.651, 0.053, -12.049], [-8.432, -0.108, -12.052], [-0.065, 8.423, -12.01], [-6.361, 4.253, -10.573], [-2.159, 4.227, -10.568], [-6.24, -0.009, -10.557], [-2.246, 0.026, -10.513], [-10.657, 4.254, -10.499], [-10.557, 0.004, -10.488], [-10.627, -2.123, -8.961], [-10.61, 2.131, -8.963], [-6.37, -2.13, -8.954], [-6.372, 2.118, -8.951], [-2.118, 6.368, -8.962], [-2.132, 2.134, -8.927], [-8.495, -2.124, -7.501], [-8.495, 2.124, -7.501], [-4.247, 6.372, -7.501], [-4.247, 2.124, -7.501], [0.0, 6.372, -7.501], [0.0, 2.124, -7.501], [-8.495, 0.0, -6.048], [-8.495, 4.248, -6.048], [-4.247, 0.0, -6.048], [-4.247, 4.248, -6.048], [0.0, 0.0, -6.048], [0.0, 4.248, -6.048], [-10.618, 0.0, -4.501], [-10.618, 4.248, -4.501], [-6.371, 0.0, -4.501], [-6.371, 4.248, -4.501], [-2.124, 0.0, -4.501], [-2.124, 4.248, -4.501], [-10.618, -2.124, -2.952], [-10.618, 2.124, -2.952], [-6.371, -2.124, -2.952], [-6.371, 2.124, -2.952], [-2.124, 6.372, -2.952], [-2.124, 2.124, -2.952], [-8.495, -2.124, -1.5], [-8.495, 2.124, -1.5], [-4.247, 6.372, -1.5], [-4.247, 2.124, -1.5], [0.0, 6.372, -1.5], [0.0, 2.124, -1.5], [-8.495, 0.0, -0.047], [-8.495, 4.248, -0.047], [-4.247, 0.0, -0.047], [-4.247, 4.248, -0.047], [0.0, 0.0, -0.047], [0.0, 4.248, -0.047], [-10.618, 0.0, 1.5], [-10.618, 4.248, 1.5], [-6.371, 0.0, 1.5], [-6.371, 4.248, 1.5], [-2.124, 0.0, 1.5], [-2.124, 4.248, 1.5], [-10.618, -2.124, 3.048], [-10.618, 2.124, 3.048], [-6.371, -2.124, 3.048], [-6.371, 2.124, 3.048], [-2.124, 6.372, 3.048], [-2.124, 2.124, 3.048], [-8.495, -2.124, 4.501], [-8.495, 2.124, 4.501], [-4.247, 6.372, 4.501], [-4.247, 2.124, 4.501], [0.0, 6.372, 4.501], [0.0, 2.124, 4.501], [-8.495, 0.0, 5.954], [-8.495, 4.248, 5.954], [-4.247, 0.0, 5.954], [-4.247, 4.248, 5.954], [0.0, 0.0, 5.954], [0.0, 4.248, 5.954], [-10.618, 0.0, 7.501], [-10.618, 4.248, 7.501], [-6.371, 0.0, 7.501], [-6.371, 4.248, 7.501], [-2.124, 0.0, 7.501], [-2.124, 4.248, 7.501], [-10.594, -2.114, 9.055], [-10.647, 2.102, 9.088], [-6.381, -2.125, 9.03], [-6.419, 2.129, 9.088], [-2.115, 6.387, 9.034], [-2.134, 2.107, 9.012], [-0.012, 2.232, 10.416], [-4.229, 2.128, 10.477], [-0.047, 6.425, 10.537], [-8.502, 2.035, 10.61], [-4.238, 6.419, 10.577], [-8.458, -2.303, 10.657], [-0.677, 4.284, 11.843], [-12.47, -4.095, 11.878], [-3.507, 4.203, 11.88], [-9.629, 4.109, 11.974], [-3.887, 0.109, 12.063], [-9.092, -0.197, 12.167], [-6.327, 6.028, 12.217], [-7.129, 2.27, 12.891], [-6.197, -0.155, 13.524], [-1.67, 0.375, 13.762], [-5.4, 4.072, 13.799], [-12.415, -0.174, 14.226], [-9.124, 3.01, 14.374], [-9.977, 0.583, 14.84], [-12.049, -2.786, 15.045], [-0.174, 6.681, 15.024], [-2.096, 2.935, 15.116], [-4.936, 6.681, 15.25], [-4.949, 1.385, 15.293], [-7.457, 4.808, 15.386], [-9.453, -1.921, 15.786], [-2.619, 5.609, 15.843], [-2.304, -0.19, 16.41], [-7.347, -0.313, 16.542], [-9.947, 3.93, 16.66], [-4.791, 4.022, 16.682], [-12.47, -0.192, 16.87], [-12.46, 4.013, 17.343], [-3.518, 1.865, 17.411], [-4.85, -0.248, 17.47], [-9.87, -0.202, 17.536], [-8.585, 1.868, 17.54], [-11.168, -2.379, 17.56], [-6.12, 6.076, 17.563], [-1.021, 6.219, 17.596], [-2.278, 3.988, 17.643], [-7.306, 3.941, 17.783], [-0.996, 1.822, 18.315], [-6.053, 1.827, 18.369], [-11.183, 1.904, 18.384], [-3.569, 6.174, 18.41], [-8.628, -2.397, 18.421], [-6.077, -0.958, 19.863], [-8.63, 3.287, 19.923], [-11.164, -0.944, 19.873], [-0.97, 7.565, 19.876], [-3.555, 3.285, 19.842], [-6.072, 4.708, 19.943], [-8.626, 0.445, 19.874], [-11.182, 4.709, 19.849], [-1.013, 4.718, 19.902], [-3.541, 0.447, 19.818], [-6.08, 1.872, 21.346], [-8.624, -2.364, 21.377], [-11.172, 1.884, 21.379], [-0.978, 1.883, 21.357], [-3.527, 6.127, 21.364], [-7.35, -0.246, 22.176], [-9.896, 4.012, 22.189], [-12.451, -0.241, 22.168], [-2.264, -0.244, 22.161], [-4.798, 3.991, 22.16], [-6.063, 6.132, 22.217], [-8.624, 1.872, 22.225], [-11.169, -2.366, 22.22], [-0.979, 6.137, 22.227], [-3.531, 1.878, 22.187], [-4.804, -0.23, 23.005], [-7.342, 3.996, 22.999], [-9.896, -0.244, 23.018], [-12.455, 4.014, 22.996], [-2.254, 4.002, 23.003], [-7.335, -1.678, 24.501], [-9.881, 2.594, 24.519], [-12.437, -1.646, 24.53], [-2.24, 6.836, 24.511], [-4.825, 2.564, 24.479], [-7.358, 1.164, 24.538], [-9.898, -3.056, 24.51], [-12.434, 1.209, 24.512], [-2.244, 1.192, 24.522], [-4.791, 5.421, 24.472]]}}], "notes_on_the_results": {"notes": ["in cells 1 and 2 the two interfaces together are rich in the semiconductor's anions, as the search could choose among a face's endings and add atoms; a real contact with fewer to draw on could have another barrier", "at electron barriers under 0.10 eV the Fermi level is inside r²SCAN's own conduction band, whose electrons may hold the barrier up", "in all of its cells the two crystals have mixed, so the interface isn't abrupt: the barrier there is that of the mixed layer found, and not of the contact's own crystal and face, and the interface energy includes the heat of that reaction, as far as this thin cell and short search let it go", "the search could add or remove atoms at the chemical potentials given, as if from a reservoir, and the interface energy includes what that gained; had the two crystals been their only source, with pure elements left over or the alloy's proportions shifted, the same cells would give 0.23 J/m², or less if those elements reacted in turn", "along (001) this ordered alloy is a stack of pure planes, and the search tried only three of each face's four endings, so which parent compound's layer meets the contact, and a surplus of up to a plane, may come from that limit or from only a slight preference"]}, "run_times": ["structure search with the learned potential PET-MAD, 2 runs (214 to 215 atoms): 978 to 1,055 s each on 16 vCPUs (AMD EPYC).", "r²SCAN relaxation of a contact's cell in our DFT code, 2 runs (214 to 215 atoms): 201 to 217 s each on 32 vCPUs (AMD EPYC, Intel Xeon).", "r²SCAN single point of a contact's cell in our DFT code, 2 runs (214 to 215 atoms): 106 to 302 s each on 32 vCPUs (AMD EPYC, Intel Xeon).", "r²SCAN single point of the bulk semiconductor in our DFT code (4 atoms): 8 s on 16 vCPUs (Intel Xeon).", "r²SCAN single points of the bulk references in our DFT code, 7 runs (1 to 12 atoms): 4 to 12 s each on 8 vCPUs (AMD EPYC, Intel Xeon)."]}